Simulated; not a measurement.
{"formula": "Ag8InGa4", "space_group": "C2/m", "property": "orbital make-up of the electronic states", "method": {"name": "r²SCAN, with Löwdin's projections of the states", "program": "our DFT code", "known_error": "In our tests on 61 crystals, our DFT code and VASP agreed within 0.05 eV on a centre and 1 point on a share nine times in ten, but another choice of orbitals often changes a share by 10 to 60% of itself, and typically moves a centre by 0.1 eV, or by 0.3 for an early metal's d and 0.7 for a metal's p."}, "notes": ["Our DFT code projects the states on free atoms' orbitals, made orthogonal by Löwdin's method, and our own script averages over energy, so counts and shares are approximate.", "A shell's centre is the mean energy of the middle 80% of its filled states, over all its element's atoms, and its marks are the means around their 10% and 90% points. Its count includes its share of the bonds, so a formally empty shell has one too.", "Energies are from the Fermi level, and states are counted down to −12 eV, or −17 for In 5s, In 5p, Ga 4s and Ga 4p. A shell may have gaps between its marks, so its centre is a mean and needn't be a level. Weight in a distant band can pull a mark far out, and the centre too.", "Densities of states are of both spins, and are converged to about 5%, except beside narrow peaks and in dips. Those at the Fermi level are averaged over about 0.1 eV, so beside a steep edge they take in its tail.", "The rest of the states lies in shells that aren't named, such as most elements' outer s, or in no orbital, as between the atoms. Most metals' empty p shells aren't projected on, so their neighbours' counts and shares take in part of that weight.", "These states are calculated without spin–orbit coupling, which would split In 5p."], "structure": {"cell": {"a": 9.293, "b": 4.064, "c": 12.051, "beta": 94.51}, "sites": [["Ag", "4i", 0.0734, 0, 0.765], ["Ag", "4i", 0.2363, 0, 0.3167], ["Ag", "4i", 0.3032, 0, 0.0834], ["Ag", "4i", 0.4555, 0, 0.6109], ["In", "2a", 0, 0, 0], ["Ga", "4i", 0.1489, 0, 0.5391], ["Ga", "4i", 0.3788, 0, 0.8333]], "relaxed_in": "r²SCAN", "starting_structure": "a calculated one from the Alexandria database"}, "values": {"filled_shells": {"Ag 4d": {"electrons_per_atom": 9.8, "centre_eV": -5.26, "lower_mark_eV": -6.4, "upper_mark_eV": -4.0}, "In 5s": {"electrons_per_atom": 1.2, "centre_eV": -5.94, "lower_mark_eV": -9.2, "upper_mark_eV": -1.2}, "In 5p": {"electrons_per_atom": 2.3, "centre_eV": -3.91, "lower_mark_eV": -8.2, "upper_mark_eV": -0.7}, "Ga 4s": {"electrons_per_atom": 1.4, "centre_eV": -6.18, "lower_mark_eV": -9.3, "upper_mark_eV": -1.2}, "Ga 4p": {"electrons_per_atom": 2.4, "centre_eV": -3.61, "lower_mark_eV": -7.4, "upper_mark_eV": -0.6}}, "states_at_the_fermi_level_per_eV_per_atom": 0.32, "mean_states_per_eV_per_atom_in_ranges_from_the_fermi_level": {"−1.5 to 0 eV": 0.3, "−0.3 to 0 eV": 0.31, "0 to 0.3 eV": 0.3, "0 to 1.5 eV": 0.29}, "shares_at_the_fermi_level_percent": {"Ga 4p": 44, "Ga 4s": 13, "Ag 4d": 12, "In 5p": 8, "In 5s": 4, "the rest": 19}, "states_at_the_fermi_level_per_eV_per_atom_of_its_element": {"Ag 4d": 0.063, "In 5s": 0.15, "In 5p": 0.33, "Ga 4s": 0.14, "Ga 4p": 0.45}}, "ground_state": {"method": "r²SCAN", "program": "our DFT code", "energy_above_hull_meV_per_atom": 58, "magnetic_order": "none"}, "notes_on_the_results": {"notes": ["Within 1.5 eV of the Fermi level the density of states, per eV and atom and averaged over about 0.1 eV, is highest (0.32) at −0.05 eV. Within 1.5 eV of the Fermi level it is lowest (0.26) at +1.20 eV."]}, "run_times": {"this_property": ["Our DFT code, r²SCAN single point with density of states (13 atoms, 300 k-points, 1,944-point k-mesh for the density of states): 2.4 min on 16 vCPUs (Intel Xeon)."]}}